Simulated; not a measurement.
{"material": "Zr₅Si₃ on GaSb(001)", "family": "semiconductors under one contact", "design": {"semiconductor": "GaSb", "face": "(001)", "contact": "Zr5Si3"}, "name": "Zr₅Si₃ on GaSb(001)", "semiconductor": "GaSb", "semiconductor_face": "(001)", "contact": "Zr5Si3", "contact_structure": "Mn₅Si₃ type", "contact_space_group": "P6_3/mcm", "spin": "none, so any magnetic order is left out", "terminating_element": null, "segregated_element": null, "method": "Periodic cells of alternating semiconductor and contact, each with two interfaces and its own orientation of the contact, which takes the strain. The learned potential PET-MAD chose each cell's endings and arrangement. Our DFT code then relaxed all but the semiconductor's middle in r²SCAN (PAW, 480 eV). A barrier joins r²SCAN's Fermi level to the bulk's HSE06 band edges through the electrostatic potential in that middle, with spin–orbit coupling in the valence edge. It and the interface energy are means of the cell's two interfaces. The interface energy is against the bulk semiconductor and the strained contact, whose strain energy is the learned potential's, at the chemical potentials given, which are in the middle of any range that is left free, and against the pure element for any added atoms. That with no reservoir has each cell at the potentials that favour it least, of those that the two crystals allow. A relaxation has settled once its forces are under 0.12 eV/Å and the next step promises under 0.03 eV, or once they are under 0.35 eV/Å and two steps have gained under 0.03 eV.", "check_against_measurements": {"summary": "The calculated electron barriers were compared with 84 published values, for cleanly laid metals and a few silicides on 16 semiconductors, and their difference between two semiconductors under one contact was 0.42 eV off (root mean square), or 0.38 eV without two partly finished cases. Diamond, SiC, GaN and ZnO were then set aside, as their barriers had been 0.6 to 1.2 eV off in separate checks of changing the contact, and on the other eleven it was 0.30 eV off, against 0.58 eV for predicting none, with barriers that were 0.16 eV too low on average, and nearly 0.4 eV on ZnS, ZnTe and CdTe. The difference between two contacts on one III–V crystal was worse than predicting none, and so was that between two nitrides or other such compounds on Si or Ge. On Ge, counting a later comparison, six of the seven contacts that were calculated under 0.35 eV measure 0.49 to 0.60. The ordered alloys, InAs, GaSb, AlSb, AlP, BP, BAs, BeTe, CdSe, the polar faces of CdS, compound contacts on any of these but Si and Ge, hole barriers, interface energies and the effect of changing the face are unchecked.", "properties": {"electron barrier": {"bar": "missed, with an error in a change of 0.42 eV, against a bar of 0.40 and 1.50 for predicting no change, once two partly finished cases are counted", "least_change_taken_as_resolved": "0.45 eV"}}, "failed": {"a barrier's change between two contacts on one III–V crystal": "an error in a change of 0.22 eV, against a bar of 0.40 and 0.17 for predicting no change", "a barrier's change between two nitrides or other such compounds on Si or Ge": "an error in a change of 0.36 eV, against a bar of 0.40 and 0.26 for predicting no change"}}, "notes": ["with one cell, the barrier is that of the arrangement found, and another search could give a different one", "every interface is clean and at 0 K; the search lets the outer 3 to 4 Å of each crystal mix, which for a reactive metal can take up most or all of the contact, as that may be only 11 Å thick", "the search is short and can miss the lowest arrangement, and the barriers have no image lowering or band bending", "the k-mesh is shifted to leave out the zone's centre, so states at a band's very edge aren't sampled; a negative barrier means that the Fermi level lies in the band, and its size is rough", "VASP supplied the band edges' small steps from the k-mesh to the true extrema, and the spin–orbit shift"], "caution": "Some of these results are doubtful; see the notes after them.", "electron_barrier_eV": 0.49, "hole_barrier_eV": 0.04, "hse06_band_gap_eV": 0.54, "interface_energy_J_per_m2": 0.42, "interface_energy_with_no_reservoir_J_per_m2": 0.97, "values_are": "means over the cells", "cells_without_a_result": 0, "barrier_standard_error_eV": 0.14, "barrier_standard_error_is": "from the 0.14 eV by which such a contact's cells usually scatter", "chemical_potentials_against_the_elements_eV": {"Ga": -0.23, "Sb": -0.23, "Zr": -0.7, "Si": -1.17}, "cells": [{"contact_face": "(11-21)", "contact_strains_percent": [-0.0, -1.0], "area_angstrom2": 94.0, "formula": "Ga40Sb44Si24Zr48", "electron_barrier_eV": 0.49, "hole_barrier_eV": 0.04, "interface_energy_J_per_m2": 0.42, "k_mesh": [4, 4, 1], "largest_force_eV_per_angstrom": 0.068, "relaxation_settled": true, "thickest_mixed_layer_angstrom": 0.0, "contact_atoms": 72, "contact_atoms_over_3.6_angstrom_from_the_semiconductors": 50, "structure_from_the_learned_potential": {"lattice_angstrom": [[4.336, 8.672, 0.0], [-8.672, 4.336, 0.0], [-0.993, -2.006, 40.253]], "species": ["Zr", "Zr", "Zr", "Zr", "Zr", "Zr", "Zr", "Si", "Si", "Zr", "Zr", "Si", "Si", "Zr", "Si", "Si", "Zr", "Zr", "Zr", "Zr", "Zr", "Zr", "Zr", "Sb", "Sb", "Sb", "Sb", "Sb", "Ga", "Ga", "Ga", "Ga", "Ga", "Sb", "Sb", "Sb", "Sb", "Sb", "Ga", "Ga", "Ga", "Ga", "Ga", "Sb", "Sb", "Sb", "Sb", "Sb", "Ga", "Ga", "Ga", "Ga", "Ga", "Sb", "Sb", "Sb", "Sb", "Sb", "Ga", "Ga", "Ga", "Ga", "Ga", "Sb", "Sb", "Sb", "Sb", "Sb", "Ga", "Ga", "Ga", "Ga", "Ga", "Sb", "Sb", "Sb", "Sb", "Sb", "Ga", "Ga", "Ga", "Ga", "Ga", "Sb", "Sb", "Sb", "Sb", "Sb", "Ga", "Ga", "Ga", "Ga", "Ga", "Sb", "Sb", "Sb", "Sb", "Sb", "Ga", "Ga", "Ga", "Ga", "Ga", "Sb", "Sb", "Sb", "Sb", "Zr", "Zr", "Zr", "Zr", "Zr", "Zr", "Zr", "Si", "Si", "Si", "Zr", "Si", "Zr", "Zr", "Si", "Si", "Zr", "Zr", "Zr", "Zr", "Zr", "Zr", "Zr", "Zr", "Si", "Si", "Si", "Zr", "Zr", "Si", "Si", "Si", "Zr", "Zr", "Zr", "Zr", "Zr", "Zr", "Zr", "Zr", "Si", "Si", "Si", "Zr", "Zr", "Si", "Si", "Si", "Zr"], "cartesian_positions_angstrom": [[-2.067, 10.219, -17.853], [-7.462, 4.906, -17.814], [-2.97, 2.679, -17.805], [-4.116, 6.0, -17.788], [-5.355, 10.967, -17.767], [-0.806, 5.258, -17.737], [0.537, 8.116, -16.794], [3.065, 9.159, -16.411], [-2.094, 7.427, -16.396], [-4.518, 8.756, -16.116], [-0.132, 3.004, -16.079], [1.449, 5.299, -16.054], [-6.136, 6.516, -15.992], [-5.222, 3.724, -15.99], [-3.437, 11.469, -15.929], [-2.606, 4.495, -15.846], [-1.774, 9.629, -14.65], [-2.752, 1.989, -14.544], [2.884, 6.961, -14.486], [-0.683, 5.763, -14.367], [-7.66, 5.021, -14.303], [-4.081, 6.161, -14.168], [-6.651, 8.186, -13.613], [0.457, 8.249, -13.561], [-4.051, 9.02, -13.177], [-4.994, 3.373, -13.077], [-0.526, 2.983, -13.048], [-4.324, 12.122, -12.12], [-2.579, 6.254, -11.807], [1.949, 6.437, -11.761], [-5.597, 6.096, -11.734], [-2.664, 2.29, -11.536], [-2.168, 10.93, -11.089], [-6.503, 8.505, -10.253], [-2.132, 8.48, -10.096], [2.069, 8.685, -10.063], [-2.254, 4.376, -9.909], [-6.377, 4.506, -9.683], [-4.34, 8.697, -8.605], [0.044, 4.274, -8.581], [4.251, 8.737, -8.432], [-0.059, 8.614, -8.426], [-4.246, 4.373, -8.208], [0.002, 10.791, -6.867], [-4.333, 6.615, -6.871], [-4.346, 10.836, -6.963], [-0.012, 2.205, -6.893], [0.017, 6.428, -6.937], [2.168, 6.504, -5.366], [-2.168, 2.168, -5.366], [-2.168, 6.504, -5.366], [-2.168, 10.84, -5.366], [-6.504, 6.504, -5.366], [2.168, 8.672, -3.833], [-2.168, 4.336, -3.833], [-2.168, 8.672, -3.833], [-6.504, 4.336, -3.833], [-6.504, 8.672, -3.833], [-4.336, 8.672, -2.3], [0.0, 0.0, -2.3], [0.0, 4.336, -2.3], [0.0, 8.672, -2.3], [-4.336, 4.336, -2.3], [-4.336, 10.84, -0.766], [0.0, 2.168, -0.766], [0.0, 6.504, -0.766], [0.0, 10.84, -0.766], [-4.336, 6.504, -0.766], [-2.168, 6.504, 0.766], [-2.168, 10.84, 0.766], [-6.504, 6.504, 0.766], [2.168, 6.504, 0.766], [-2.168, 2.168, 0.766], [-2.168, 8.672, 2.3], [-6.504, 4.336, 2.3], [-6.504, 8.672, 2.3], [2.168, 8.672, 2.3], [-2.168, 4.336, 2.3], [0.0, 4.336, 3.833], [0.0, 8.672, 3.833], [-4.336, 4.336, 3.833], [-4.336, 8.672, 3.833], [0.0, 0.0, 3.833], [0.0, 6.504, 5.366], [0.0, 10.84, 5.366], [-4.336, 6.504, 5.366], [-4.336, 10.84, 5.366], [0.0, 2.168, 5.366], [-6.479, 6.502, 6.967], [2.147, 6.402, 6.81], [-2.162, 2.133, 6.882], [-2.188, 6.558, 6.971], [-2.163, 10.875, 6.928], [2.195, 8.549, 8.264], [-2.03, 4.275, 8.448], [-6.352, 4.338, 8.537], [-2.328, 8.771, 8.54], [-6.426, 8.739, 8.515], [-4.309, 12.32, 9.798], [0.016, 8.639, 9.888], [0.122, 3.994, 10.07], [-4.079, 4.172, 10.161], [-4.407, 9.614, 10.259], [-5.029, 6.723, 11.263], [-0.543, 6.371, 11.338], [-1.605, 0.913, 11.394], [-1.769, 10.298, 11.878], [-7.656, 6.054, 11.995], [1.998, 4.802, 12.422], [-1.676, 3.66, 12.464], [-4.267, 11.507, 12.6], [-4.992, 4.037, 12.791], [-2.917, 7.835, 12.805], [0.451, 8.842, 12.83], [2.124, 7.001, 14.118], [-3.06, 5.36, 14.142], [0.454, 3.374, 14.196], [-0.45, 6.096, 14.243], [-7.173, 4.487, 14.315], [-5.559, 6.827, 14.324], [-1.14, 1.079, 14.359], [-4.413, 9.339, 14.629], [-3.58, 2.356, 14.686], [-1.885, 10.357, 15.06], [-4.671, 11.855, 16.0], [-4.878, 4.567, 16.005], [-1.554, 3.827, 16.043], [1.791, 4.923, 16.05], [0.738, 8.274, 16.064], [-2.715, 7.153, 16.071], [-7.668, 6.046, 16.723], [-1.562, 1.112, 17.188], [-5.254, 7.114, 17.18], [-2.38, 11.867, 17.544], [-4.031, 2.425, 17.595], [-4.059, 9.642, 17.582], [-1.368, 8.858, 17.726], [2.206, 6.674, 18.103], [-2.927, 4.968, 18.106], [-0.452, 6.095, 18.404], [-4.412, 12.576, 19.231], [-5.509, 4.978, 19.229], [1.012, 8.968, 19.252], [-3.346, 7.518, 19.245], [-6.597, 8.249, 19.269], [-1.166, 2.836, 19.268], [-1.882, 10.391, 20.093], [-4.542, 9.817, 20.387], [-3.738, 2.844, 20.405], [-0.959, 7.628, 20.768], [1.721, 6.845, 20.912], [-2.64, 5.389, 20.916], [0.034, 4.617, 20.952], [-5.113, 6.7, 21.303], [2.91, 9.382, 21.32], [-7.684, 6.111, 21.772]]}, "structure_relaxed_in_r2scan": {"lattice_angstrom": [[4.336, 8.672, 0.0], [-8.672, 4.336, 0.0], [-0.997, -1.993, 40.24]], "species": ["Zr", "Zr", "Zr", "Zr", "Zr", "Zr", "Zr", "Si", "Si", "Zr", "Zr", "Si", "Si", "Zr", "Si", "Si", "Zr", "Zr", "Zr", "Zr", "Zr", "Zr", "Zr", "Sb", "Sb", "Sb", "Sb", "Sb", "Ga", "Ga", "Ga", "Ga", "Ga", "Sb", "Sb", "Sb", "Sb", "Sb", "Ga", "Ga", "Ga", "Ga", "Ga", "Sb", "Sb", "Sb", "Sb", "Sb", "Ga", "Ga", "Ga", "Ga", "Ga", "Sb", "Sb", "Sb", "Sb", "Sb", "Ga", "Ga", "Ga", "Ga", "Ga", "Sb", "Sb", "Sb", "Sb", "Sb", "Ga", "Ga", "Ga", "Ga", "Ga", "Sb", "Sb", "Sb", "Sb", "Sb", "Ga", "Ga", "Ga", "Ga", "Ga", "Sb", "Sb", "Sb", "Sb", "Sb", "Ga", "Ga", "Ga", "Ga", "Ga", "Sb", "Sb", "Sb", "Sb", "Sb", "Ga", "Ga", "Ga", "Ga", "Ga", "Sb", "Sb", "Sb", "Sb", "Zr", "Zr", "Zr", "Zr", "Zr", "Zr", "Zr", "Si", "Si", "Si", "Zr", "Si", "Zr", "Zr", "Si", "Si", "Zr", "Zr", "Zr", "Zr", "Zr", "Zr", "Zr", "Zr", "Si", "Si", "Si", "Zr", "Zr", "Si", "Si", "Si", "Zr", "Zr", "Zr", "Zr", "Zr", "Zr", "Zr", "Zr", "Si", "Si", "Si", "Zr", "Zr", "Si", "Si", "Si", "Zr"], "cartesian_positions_angstrom": [[-2.058, 10.221, -17.841], [-7.462, 4.925, -17.813], [-2.966, 2.654, -17.777], [-4.131, 6.016, -17.803], [-5.368, 10.972, -17.766], [-0.798, 5.264, -17.738], [0.534, 8.131, -16.804], [3.087, 9.127, -16.374], [-2.091, 7.399, -16.384], [-4.519, 8.762, -16.108], [-0.13, 3.008, -16.071], [1.456, 5.3, -16.065], [-6.128, 6.509, -16.001], [-5.236, 3.77, -15.971], [-3.445, 11.489, -15.926], [-2.614, 4.513, -15.844], [-1.772, 9.618, -14.697], [-2.772, 2.014, -14.539], [2.862, 6.966, -14.49], [-0.675, 5.763, -14.349], [-7.702, 5.028, -14.303], [-4.085, 6.136, -14.162], [-6.641, 8.221, -13.609], [0.444, 8.281, -13.572], [-4.017, 9.007, -13.165], [-5.037, 3.354, -13.068], [-0.529, 2.984, -13.04], [-4.35, 12.115, -12.138], [-2.623, 6.269, -11.786], [1.937, 6.398, -11.782], [-5.624, 6.122, -11.747], [-2.704, 2.24, -11.542], [-2.178, 10.946, -11.023], [-6.475, 8.497, -10.238], [-2.13, 8.473, -10.076], [2.057, 8.653, -10.051], [-2.242, 4.346, -9.935], [-6.384, 4.541, -9.681], [-4.333, 8.694, -8.581], [0.048, 4.274, -8.583], [4.253, 8.738, -8.422], [-0.064, 8.618, -8.398], [-4.236, 4.375, -8.218], [0.001, 10.797, -6.862], [-4.325, 6.611, -6.865], [-4.344, 10.836, -6.957], [-0.015, 2.21, -6.894], [0.017, 6.425, -6.934], [2.168, 6.504, -5.366], [-2.168, 2.168, -5.366], [-2.168, 6.504, -5.366], [-2.168, 10.84, -5.366], [-6.504, 6.504, -5.366], [2.168, 8.672, -3.833], [-2.168, 4.336, -3.833], [-2.168, 8.672, -3.833], [-6.504, 4.336, -3.833], [-6.504, 8.672, -3.833], [-4.336, 8.672, -2.3], [0.0, 0.0, -2.3], [0.0, 4.336, -2.3], [0.0, 8.672, -2.3], [-4.336, 4.336, -2.3], [-4.336, 10.84, -0.766], [0.0, 2.168, -0.766], [0.0, 6.504, -0.766], [0.0, 10.84, -0.766], [-4.336, 6.504, -0.766], [-2.168, 6.504, 0.766], [-2.168, 10.84, 0.766], [-6.504, 6.504, 0.766], [2.168, 6.504, 0.766], [-2.168, 2.168, 0.766], [-2.168, 8.672, 2.3], [-6.504, 4.336, 2.3], [-6.504, 8.672, 2.3], [2.168, 8.672, 2.3], [-2.168, 4.336, 2.3], [0.0, 4.336, 3.833], [0.0, 8.672, 3.833], [-4.336, 4.336, 3.833], [-4.336, 8.672, 3.833], [0.0, 0.0, 3.833], [0.0, 6.504, 5.366], [0.0, 10.84, 5.366], [-4.336, 6.504, 5.366], [-4.336, 10.84, 5.366], [0.0, 2.168, 5.366], [-6.482, 6.515, 6.951], [2.144, 6.395, 6.816], [-2.159, 2.142, 6.875], [-2.182, 6.557, 6.966], [-2.165, 10.863, 6.911], [2.212, 8.549, 8.257], [-2.069, 4.276, 8.46], [-6.371, 4.35, 8.492], [-2.304, 8.77, 8.547], [-6.412, 8.727, 8.539], [-4.282, 12.319, 9.806], [0.05, 8.618, 9.887], [0.095, 3.987, 10.058], [-4.15, 4.14, 10.137], [-4.386, 9.619, 10.283], [-5.041, 6.703, 11.278], [-0.572, 6.39, 11.351], [-1.625, 0.887, 11.42], [-1.741, 10.3, 11.841], [-7.68, 6.05, 12.024], [1.965, 4.821, 12.373], [-1.658, 3.662, 12.473], [-4.245, 11.519, 12.592], [-4.973, 4.027, 12.79], [-2.946, 7.863, 12.776], [0.443, 8.854, 12.873], [2.14, 6.99, 14.105], [-3.043, 5.364, 14.118], [0.462, 3.387, 14.228], [-0.419, 6.076, 14.253], [-7.161, 4.476, 14.314], [-5.551, 6.833, 14.316], [-1.126, 1.08, 14.349], [-4.435, 9.384, 14.594], [-3.58, 2.369, 14.67], [-1.883, 10.349, 15.06], [-4.652, 11.858, 15.996], [-4.888, 4.555, 15.99], [-1.548, 3.821, 16.045], [1.804, 4.917, 16.056], [0.735, 8.287, 16.05], [-2.712, 7.179, 16.043], [-7.665, 6.049, 16.704], [-1.55, 1.115, 17.188], [-5.252, 7.105, 17.183], [-2.37, 11.859, 17.572], [-4.024, 2.432, 17.589], [-4.061, 9.645, 17.572], [-1.367, 8.871, 17.694], [2.202, 6.686, 18.095], [-2.925, 4.986, 18.087], [-0.454, 6.109, 18.381], [-4.409, 12.594, 19.223], [-5.515, 4.999, 19.211], [1.006, 8.974, 19.248], [-3.338, 7.533, 19.239], [-6.595, 8.258, 19.263], [-1.162, 2.84, 19.262], [-1.88, 10.401, 20.1], [-4.534, 9.834, 20.382], [-3.744, 2.845, 20.404], [-0.952, 7.622, 20.796], [1.726, 6.861, 20.91], [-2.652, 5.396, 20.906], [0.03, 4.643, 20.919], [-5.122, 6.714, 21.294], [2.913, 9.402, 21.307], [-7.691, 6.135, 21.77]]}}], "notes_on_the_results": {"notes": ["in cell 1 the two interfaces together are rich in the semiconductor's anions, as the search could choose among a face's endings and add atoms; a real contact with fewer to draw on could have another barrier", "the search could add or remove atoms at the chemical potentials given, as if from a reservoir, and the interface energy includes what that gained; had the two crystals been their only source, with pure elements left over, the same cells would give 0.97 J/m², or less if those elements reacted in turn", "the calculated gap is 0.2 to 0.4 eV narrower than the measured one"]}, "run_times": ["structure search with the learned potential PET-MAD (156 atoms): 864 s on 16 vCPUs (AMD EPYC).", "r²SCAN relaxation in our DFT code (156 atoms): 306 s on 16 vCPUs (AMD EPYC).", "r²SCAN single point in our DFT code (156 atoms): 1,665 s on 60 vCPUs (Intel Xeon)."]}